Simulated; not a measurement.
{"series": "on bare anatase TiO₂(101): MMe₃ dissociates at its bond to Me", "what_changes": "the central atom M", "about": "These values are gathered from the members' own records, and the series may have further members that aren't given here. A pair of members is compared in the methods that have both. The methods disagree on it if two put it in opposite orders, each by more than any stated margin, and it's otherwise too close to tell if one is within that margin. Signs are counted likewise. A percentage is null where the mean size is within the margin. Agreement between methods doesn't show that they're right.", "quantities": [{"quantity": "the barrier from the lowest earlier minimum on the surface to the saddle, in eV", "methods_and_checks": ["Plane-wave PAW DFT on slabs in VASP 6.6.1, with no zero-point terms. A learned potential proposed the structures, r²SCAN+rVV10 converged them, and any other method is a single point on those. This sort of step missed our check against measurements. Against 2 measured activation energies of water's and methanol's sticking on Si(001), with zero-point terms added, r²SCAN+rVV10 was off by 0.45 eV on average (123% of their mean size), and too low in each. On the same structures the error was 0.27 eV (74%) in HSE06-D3(BJ), 0.33 eV (92%) in rev-vdW-DF2, 0.15 eV (40%) in RPBE. An apparent activation energy of sticking is only a rough measure of the saddle's energy from the gas. No precursor was checked. These checks, and any counts of repeated searches, are from calculations in our DFT code, another code. On our DFT code's structures for 81 cases, VASP's barriers and energies differed from that code's by a mean 0.016 eV in r²SCAN+rVV10 (1.4% of their mean size), by 0.009 eV or less in HSE06-D3(BJ) and RPBE (under 1%), and by 0.031 eV in rev-vdW-DF2 (3%). In the 38 quickest of 64 cases that were repeated whole, r²SCAN+rVV10's values differed by a median 0.013 eV (1%). But three of those searches ended with another path or site, and had values up to fourfold, or 1.5 eV, apart. RPBE has no dispersion term, so can put a state that dispersion binds, as it does a large adsorbed molecule, far too high. The methods' agreement is therefore also counted without it."], "members": [{"member": "Al (monomer)", "r²SCAN+rVV10": 0.36, "HSE06-D3(BJ)": 0.28, "rev-vdW-DF2": 0.34, "RPBE": 0.41}, {"member": "Ga", "note": "Its own record lists a doubt. Its saddle is very loose, or another motion's.", "r²SCAN+rVV10": 0.39, "HSE06-D3(BJ)": 0.27, "rev-vdW-DF2": 0.35, "RPBE": 0.26}, {"member": "In", "note": "No path was found."}], "agreement": {"margin": 0.03, "all methods but RPBE": {"on_each_member's_sign": {"agree": 2, "disagree": 0}, "on_each_pair's_order": {"agree": 0, "disagree": 0, "too_close_to_tell": 1}}, "all methods": {"on_each_member's_sign": {"agree": 2, "disagree": 0}, "on_each_pair's_order": {"agree": 0, "disagree": 0, "too_close_to_tell": 1}}, "HSE06-D3(BJ) against r²SCAN+rVV10": {"on_each_member's_sign": {"agree": 2, "disagree": 0}, "on_each_pair's_order": {"agree": 0, "disagree": 0, "too_close_to_tell": 1}, "mean_difference": -0.1, "mean_absolute_difference_as_percent_of_the_mean_size": 26.7, "mean_absolute_difference_in_changes_between_members_as_percent_of_their_mean_size": 133.3}, "rev-vdW-DF2 against r²SCAN+rVV10": {"on_each_member's_sign": {"agree": 2, "disagree": 0}, "on_each_pair's_order": {"agree": 0, "disagree": 0, "too_close_to_tell": 1}, "mean_difference": -0.03, "mean_absolute_difference_as_percent_of_the_mean_size": 8.0, "mean_absolute_difference_in_changes_between_members_as_percent_of_their_mean_size": 66.7}, "RPBE against r²SCAN+rVV10": {"on_each_member's_sign": {"agree": 2, "disagree": 0}, "on_each_pair's_order": {"agree": 0, "disagree": 0, "too_close_to_tell": 1}, "mean_difference": -0.04, "mean_absolute_difference_as_percent_of_the_mean_size": 24.0, "mean_absolute_difference_in_changes_between_members_as_percent_of_their_mean_size": 600.0}}}, {"quantity": "the largest rise on the whole way from the reactants to the products, any desorption included, in eV", "methods_and_checks": ["Plane-wave PAW DFT on slabs in VASP 6.6.1, with no zero-point terms. A learned potential proposed the structures, r²SCAN+rVV10 converged them, and any other method is a single point on those. This sort of step missed our check against measurements. Against 2 measured activation energies of water's and methanol's sticking on Si(001), with zero-point terms added, r²SCAN+rVV10 was off by 0.45 eV on average (123% of their mean size), and too low in each. On the same structures the error was 0.27 eV (74%) in HSE06-D3(BJ), 0.33 eV (92%) in rev-vdW-DF2, 0.15 eV (40%) in RPBE. An apparent activation energy of sticking is only a rough measure of the saddle's energy from the gas. No precursor was checked. These checks, and any counts of repeated searches, are from calculations in our DFT code, another code. On our DFT code's structures for 81 cases, VASP's barriers and energies differed from that code's by a mean 0.016 eV in r²SCAN+rVV10 (1.4% of their mean size), by 0.009 eV or less in HSE06-D3(BJ) and RPBE (under 1%), and by 0.031 eV in rev-vdW-DF2 (3%). In the 38 quickest of 64 cases that were repeated whole, r²SCAN+rVV10's values differed by a median 0.013 eV (1%). But three of those searches ended with another path or site, and had values up to fourfold, or 1.5 eV, apart. RPBE has no dispersion term, so can put a state that dispersion binds, as it does a large adsorbed molecule, far too high. The methods' agreement is therefore also counted without it."], "members": [{"member": "Al (monomer)", "r²SCAN+rVV10": 0.36, "HSE06-D3(BJ)": 0.28, "rev-vdW-DF2": 0.34, "RPBE": 0.41}, {"member": "Ga", "note": "Its own record lists a doubt. Its saddle is very loose, or another motion's.", "r²SCAN+rVV10": 0.39, "HSE06-D3(BJ)": 0.27, "rev-vdW-DF2": 0.35, "RPBE": 0.53}, {"member": "In", "note": "No path was found."}], "agreement": {"margin": 0.03, "all methods but RPBE": {"on_each_member's_sign": {"agree": 2, "disagree": 0}, "on_each_pair's_order": {"agree": 0, "disagree": 0, "too_close_to_tell": 1}}, "all methods": {"on_each_member's_sign": {"agree": 2, "disagree": 0}, "on_each_pair's_order": {"agree": 0, "disagree": 0, "too_close_to_tell": 1}}, "HSE06-D3(BJ) against r²SCAN+rVV10": {"on_each_member's_sign": {"agree": 2, "disagree": 0}, "on_each_pair's_order": {"agree": 0, "disagree": 0, "too_close_to_tell": 1}, "mean_difference": -0.1, "mean_absolute_difference_as_percent_of_the_mean_size": 26.7, "mean_absolute_difference_in_changes_between_members_as_percent_of_their_mean_size": 133.3}, "rev-vdW-DF2 against r²SCAN+rVV10": {"on_each_member's_sign": {"agree": 2, "disagree": 0}, "on_each_pair's_order": {"agree": 0, "disagree": 0, "too_close_to_tell": 1}, "mean_difference": -0.03, "mean_absolute_difference_as_percent_of_the_mean_size": 8.0, "mean_absolute_difference_in_changes_between_members_as_percent_of_their_mean_size": 66.7}, "RPBE against r²SCAN+rVV10": {"on_each_member's_sign": {"agree": 2, "disagree": 0}, "on_each_pair's_order": {"agree": 0, "disagree": 0, "too_close_to_tell": 1}, "mean_difference": 0.095, "mean_absolute_difference_as_percent_of_the_mean_size": 25.3, "mean_absolute_difference_in_changes_between_members_as_percent_of_their_mean_size": 300.0}}}, {"quantity": "the saddle's energy from the gas, in eV", "methods_and_checks": ["Plane-wave PAW DFT on slabs in VASP 6.6.1, with no zero-point terms. A learned potential proposed the structures, r²SCAN+rVV10 converged them, and any other method is a single point on those. This sort of step missed our check against measurements. Against 2 measured activation energies of water's and methanol's sticking on Si(001), with zero-point terms added, r²SCAN+rVV10 was off by 0.45 eV on average (123% of their mean size), and too low in each. On the same structures the error was 0.27 eV (74%) in HSE06-D3(BJ), 0.33 eV (92%) in rev-vdW-DF2, 0.15 eV (40%) in RPBE. An apparent activation energy of sticking is only a rough measure of the saddle's energy from the gas. No precursor was checked. These checks, and any counts of repeated searches, are from calculations in our DFT code, another code. On our DFT code's structures for 81 cases, VASP's barriers and energies differed from that code's by a mean 0.016 eV in r²SCAN+rVV10 (1.4% of their mean size), by 0.009 eV or less in HSE06-D3(BJ) and RPBE (under 1%), and by 0.031 eV in rev-vdW-DF2 (3%). In the 38 quickest of 64 cases that were repeated whole, r²SCAN+rVV10's values differed by a median 0.013 eV (1%). But three of those searches ended with another path or site, and had values up to fourfold, or 1.5 eV, apart. RPBE has no dispersion term, so can put a state that dispersion binds, as it does a large adsorbed molecule, far too high. The methods' agreement is therefore also counted without it."], "members": [{"member": "Al (monomer)", "r²SCAN+rVV10": -1.31, "HSE06-D3(BJ)": -1.49, "rev-vdW-DF2": -1.08, "RPBE": 0.02}, {"member": "Ga", "note": "Its own record lists a doubt. Its saddle is very loose, or another motion's.", "r²SCAN+rVV10": -0.75, "HSE06-D3(BJ)": -0.93, "rev-vdW-DF2": -0.54, "RPBE": 0.53}, {"member": "In", "note": "No path was found."}], "agreement": {"margin": 0.03, "all methods but RPBE": {"on_each_member's_sign": {"agree": 2, "disagree": 0}, "on_each_pair's_order": {"agree": 1, "disagree": 0}}, "all methods": {"on_each_member's_sign": {"agree": 0, "disagree": 1, "too_close_to_tell": 1}, "on_each_pair's_order": {"agree": 1, "disagree": 0}}, "HSE06-D3(BJ) against r²SCAN+rVV10": {"on_each_member's_sign": {"agree": 2, "disagree": 0}, "on_each_pair's_order": {"agree": 1, "disagree": 0}, "mean_difference": -0.18, "mean_absolute_difference_as_percent_of_the_mean_size": 17.5, "mean_absolute_difference_in_changes_between_members_as_percent_of_their_mean_size": 0.0}, "rev-vdW-DF2 against r²SCAN+rVV10": {"on_each_member's_sign": {"agree": 2, "disagree": 0}, "on_each_pair's_order": {"agree": 1, "disagree": 0}, "mean_difference": 0.22, "mean_absolute_difference_as_percent_of_the_mean_size": 21.4, "mean_absolute_difference_in_changes_between_members_as_percent_of_their_mean_size": 3.6}, "RPBE against r²SCAN+rVV10": {"on_each_member's_sign": {"agree": 0, "disagree": 1, "too_close_to_tell": 1}, "on_each_pair's_order": {"agree": 1, "disagree": 0}, "mean_difference": 1.31, "mean_absolute_difference_as_percent_of_the_mean_size": 126.7, "mean_absolute_difference_in_changes_between_members_as_percent_of_their_mean_size": 8.9}}}, {"quantity": "the adsorption energy, in eV", "methods_and_checks": ["Plane-wave PAW DFT on slabs in VASP 6.6.1, with no zero-point terms. A learned potential proposed the structures, r²SCAN+rVV10 converged them, and any other method is a single point on those. This sort of step missed our check against measurements. Against 2 measured activation energies of water's and methanol's sticking on Si(001), with zero-point terms added, r²SCAN+rVV10 was off by 0.45 eV on average (123% of their mean size), and too low in each. On the same structures the error was 0.27 eV (74%) in HSE06-D3(BJ), 0.33 eV (92%) in rev-vdW-DF2, 0.15 eV (40%) in RPBE. An apparent activation energy of sticking is only a rough measure of the saddle's energy from the gas. No precursor was checked. These checks, and any counts of repeated searches, are from calculations in our DFT code, another code. On our DFT code's structures for 81 cases, VASP's barriers and energies differed from that code's by a mean 0.016 eV in r²SCAN+rVV10 (1.4% of their mean size), by 0.009 eV or less in HSE06-D3(BJ) and RPBE (under 1%), and by 0.031 eV in rev-vdW-DF2 (3%). In the 38 quickest of 64 cases that were repeated whole, r²SCAN+rVV10's values differed by a median 0.013 eV (1%). But three of those searches ended with another path or site, and had values up to fourfold, or 1.5 eV, apart. RPBE has no dispersion term, so can put a state that dispersion binds, as it does a large adsorbed molecule, far too high. The methods' agreement is therefore also counted without it."], "members": [{"member": "Al (monomer)", "r²SCAN+rVV10": -1.67, "HSE06-D3(BJ)": -1.78, "rev-vdW-DF2": -1.42, "RPBE": -0.39}, {"member": "Ga", "note": "Its own record lists a doubt.", "r²SCAN+rVV10": -1.14, "HSE06-D3(BJ)": -1.2, "rev-vdW-DF2": -0.88, "RPBE": 0.27}, {"member": "In", "r²SCAN+rVV10": -1.2, "HSE06-D3(BJ)": -1.28, "rev-vdW-DF2": -0.92, "RPBE": 0.26}], "agreement": {"margin": 0.03, "all methods but RPBE": {"on_each_member's_sign": {"agree": 3, "disagree": 0}, "on_each_pair's_order": {"agree": 3, "disagree": 0}}, "all methods": {"on_each_member's_sign": {"agree": 1, "disagree": 2}, "on_each_pair's_order": {"agree": 2, "disagree": 0, "too_close_to_tell": 1}}, "HSE06-D3(BJ) against r²SCAN+rVV10": {"on_each_member's_sign": {"agree": 3, "disagree": 0}, "on_each_pair's_order": {"agree": 3, "disagree": 0}, "mean_difference": -0.0833, "mean_absolute_difference_as_percent_of_the_mean_size": 6.2, "mean_absolute_difference_in_changes_between_members_as_percent_of_their_mean_size": 9.4}, "rev-vdW-DF2 against r²SCAN+rVV10": {"on_each_member's_sign": {"agree": 3, "disagree": 0}, "on_each_pair's_order": {"agree": 3, "disagree": 0}, "mean_difference": 0.263, "mean_absolute_difference_as_percent_of_the_mean_size": 19.7, "mean_absolute_difference_in_changes_between_members_as_percent_of_their_mean_size": 5.7}, "RPBE against r²SCAN+rVV10": {"on_each_member's_sign": {"agree": 1, "disagree": 2}, "on_each_pair's_order": {"agree": 2, "disagree": 0, "too_close_to_tell": 1}, "mean_difference": 1.38, "mean_absolute_difference_as_percent_of_the_mean_size": 103.5, "mean_absolute_difference_in_changes_between_members_as_percent_of_their_mean_size": 34.0}}}, {"quantity": "the reaction energy, in eV", "methods_and_checks": ["Plane-wave PAW DFT on slabs in VASP 6.6.1, with no zero-point terms. A learned potential proposed the structures, r²SCAN+rVV10 converged them, and any other method is a single point on those. This sort of step missed our check against measurements. Against 2 measured activation energies of water's and methanol's sticking on Si(001), with zero-point terms added, r²SCAN+rVV10 was off by 0.45 eV on average (123% of their mean size), and too low in each. On the same structures the error was 0.27 eV (74%) in HSE06-D3(BJ), 0.33 eV (92%) in rev-vdW-DF2, 0.15 eV (40%) in RPBE. An apparent activation energy of sticking is only a rough measure of the saddle's energy from the gas. No precursor was checked. These checks, and any counts of repeated searches, are from calculations in our DFT code, another code. On our DFT code's structures for 81 cases, VASP's barriers and energies differed from that code's by a mean 0.016 eV in r²SCAN+rVV10 (1.4% of their mean size), by 0.009 eV or less in HSE06-D3(BJ) and RPBE (under 1%), and by 0.031 eV in rev-vdW-DF2 (3%). In the 38 quickest of 64 cases that were repeated whole, r²SCAN+rVV10's values differed by a median 0.013 eV (1%). But three of those searches ended with another path or site, and had values up to fourfold, or 1.5 eV, apart. RPBE has no dispersion term, so can put a state that dispersion binds, as it does a large adsorbed molecule, far too high. The methods' agreement is therefore also counted without it."], "members": [{"member": "Al (monomer)", "note": "In RPBE another of its products lies lower.", "r²SCAN+rVV10": -2.02, "HSE06-D3(BJ)": -2.07, "rev-vdW-DF2": -1.64, "RPBE": -0.34}, {"member": "Ga", "note": "Its own record lists a doubt. In RPBE another of its products lies lower.", "r²SCAN+rVV10": -1.1, "HSE06-D3(BJ)": -1.16, "rev-vdW-DF2": -0.75, "RPBE": 0.56}, {"member": "In", "r²SCAN+rVV10": -1.37, "HSE06-D3(BJ)": -1.45, "rev-vdW-DF2": -1.0, "RPBE": 0.36}], "agreement": {"margin": 0.03, "all methods but RPBE": {"on_each_member's_sign": {"agree": 3, "disagree": 0}, "on_each_pair's_order": {"agree": 3, "disagree": 0}}, "all methods": {"on_each_member's_sign": {"agree": 1, "disagree": 2}, "on_each_pair's_order": {"agree": 3, "disagree": 0}}, "HSE06-D3(BJ) against r²SCAN+rVV10": {"on_each_member's_sign": {"agree": 3, "disagree": 0}, "on_each_pair's_order": {"agree": 3, "disagree": 0}, "mean_difference": -0.0633, "mean_absolute_difference_as_percent_of_the_mean_size": 4.2, "mean_absolute_difference_in_changes_between_members_as_percent_of_their_mean_size": 3.3}, "rev-vdW-DF2 against r²SCAN+rVV10": {"on_each_member's_sign": {"agree": 3, "disagree": 0}, "on_each_pair's_order": {"agree": 3, "disagree": 0}, "mean_difference": 0.367, "mean_absolute_difference_as_percent_of_the_mean_size": 24.5, "mean_absolute_difference_in_changes_between_members_as_percent_of_their_mean_size": 3.3}, "RPBE against r²SCAN+rVV10": {"on_each_member's_sign": {"agree": 1, "disagree": 2}, "on_each_pair's_order": {"agree": 3, "disagree": 0}, "mean_difference": 1.69, "mean_absolute_difference_as_percent_of_the_mean_size": 112.9, "mean_absolute_difference_in_changes_between_members_as_percent_of_their_mean_size": 7.6}}}]}